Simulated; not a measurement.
{"formula": "Sr2LaCu2GaO7", "space_group": "Ima2", "property": "surface energy and band edges", "of": {"face": "(1 0 0)", "termination": "half a plane of La, with 2 O at 1.60 Å beneath it as cut"}, "method": {"name": "r²SCAN on a slab, with HSE06 for the band edges that are marked so", "program": "dft", "known_error": "Magnets with a gap are untested, and on ten faces of other crystals ionisation energies were on average 0.8 eV too low in r²SCAN and 0.4 eV off in HSE06, and up to 1.7 and 1.1 too low."}, "notes": ["The slab was started in the crystal's magnetic order, and no other was tried at the face.", "The moments are sizes, for each element's outermost atoms, however deep those lie. Each is within a sphere whose radius is about 0.4 of its atom's shortest bond, so a change in that bond at the face changes the value by that alone.", "The cut leaves half of one plane on each side, and a face that ends in a whole plane can have very different values.", "The cut breaks 26.4 La–O (2.49 to 2.55 Å) bonds per nm², for the two new faces together.", "The slab's atoms weren't shaken in DFT, so any distortion that orders the orbitals at the face may have been missed. In our tests with a U on six faces whose ions have a choice of orbitals, shaking lowered two surface energies, by 12 and 23%.", "The slab is bare and stoichiometric. A learned potential (PET-OMat) chose its cut and starting positions, from which r²SCAN relaxed it, with its middle held. A reconstruction may have been missed.", "The remaining notes are on the crystal's structure and ground state.", "r²SCAN can choose the wrong magnetic order, or give one to a crystal that really has none."], "caution": "Some of these results are doubtful; see the notes after them.", "structure": {"cell": {"a": 23.091, "b": 5.568, "c": 5.45}, "sites": [["Sr", "8c", 0.1532, 0.0179, 0], ["La", "4a", 0, 0, 0.0038], ["Cu", "8c", 0.078, 0.5012, 0.0041], ["Ga", "4b", 0.25, 0.5707, 0.9656], ["O", "4b", 0.25, 0.6263, 0.6219], ["O", "8c", 0.0679, 0.2481, 0.2528], ["O", "8c", 0.071, 0.7502, 0.7547], ["O", "8c", 0.1777, 0.0481, 0.5291]], "relaxed_in": "r²SCAN", "starting_structure": "a calculated one from the Materials Project", "slab": {"atoms": 52, "thickness_A": 23.1, "surface_cell": {"a": 5.45, "b": 5.57, "gamma": 90.0}}}, "values": {"surface_energy_J_per_m2": 1.62, "ionisation_energy_eV": 1.32, "electron_affinity_eV": 0.91, "ionisation_energy_hse06_eV": 2.04, "electron_affinity_hse06_eV": -0.61, "gap_at_face_eV": 0.42, "tensile_surface_stress_averaged_over_directions_N_per_m": 0.2, "outer_atoms_move_out_from_slab_middle_A": {"La": -0.39}, "moment_within_spheres_of_topmost_atoms_μB": {"Cu": 0.51}, "their_moment_within_spheres_in_the_crystal_μB": {"Cu": 0.51}}, "ground_state": {"method": "r²SCAN", "program": "dft", "energy_above_hull_meV_per_atom": 0, "magnetic_order": "antiferromagnetic"}, "notes_on_the_results": {"notes": ["The ionisation energy lies outside the usual range, so it may be wrong.", "Another cut of this face, which the learned potential puts about as low or lower, wasn't calculated to the end or failed a check.", "The remaining notes are on the crystal's structure and ground state.", "Without a U, the gap in r²SCAN of a compound with moments on an open d shell can be several times too narrow."]}, "run_times": {"this_property": ["The learned potential PET-OMat, first guess at the structure, which DFT may not use (26 atoms): 16 s on 4 vCPUs (Intel Xeon).", "The learned potential PET-OMat, screening and relaxations of candidate slabs, 5 runs: from 70 s (at most 96 atoms, 1 face) to 4.3 min (at most 200 atoms, 6 faces) on 16 vCPUs, summing to 12 min.", "r²SCAN single point, 24 runs (spin-polarised): from 43 s (26 atoms, 96 k-points) to 16 min (130 atoms, 12 k-points, cell with vacuum) on 16 vCPUs, summing to 2.4 h.", "r²SCAN single point, 7 runs (spin-polarised, cell with vacuum): from 12 min (130 atoms, 40 k-points) to 45 min (156 atoms, 28 k-points) on 32 vCPUs, summing to 2.4 h.", "r²SCAN single point (26 atoms, 9 k-points, spin-polarised, cell with vacuum): 37 s on 4 vCPUs (AMD EPYC).", "r²SCAN relaxation in a fixed cell, 8 runs (spin-polarised, cell with vacuum): from 40 s (26 atoms, 20 k-points, 5 steps) to 13 min (104 atoms, 15 k-points, 5 steps) on 16 vCPUs (AMD EPYC), summing to 38 min.", "r²SCAN relaxation in a fixed cell, 3 runs (spin-polarised, cell with vacuum): from 10 min (130 atoms, 21 k-points, 6 steps) to 19 min (156 atoms, 15 k-points, 7 steps) on 32 vCPUs (AMD EPYC), summing to 41 min.", "HSE06 single point with band energies (26 atoms, 25 k-points, bands at 5 k-points, spin-polarised): 2.6 min on 16 vCPUs (AMD EPYC).", "r²SCAN single point with band energies (26 atoms, 25 k-points, bands at 1 k-point, spin-polarised): 56 s on 4 vCPUs (AMD EPYC).", "r²SCAN single point with band energies, 2 runs (spin-polarised): 27 s (26 atoms, 64 k-points, bands at 1 k-point) and 3.4 min (52 atoms, 36 k-points, bands at 38 k-points, cell with vacuum) on 16 vCPUs (AMD EPYC).", "HSE06 single point (104 atoms, 6 k-points, spin-polarised, cell with vacuum): 24 min on 32 vCPUs (Intel Xeon).", "HSE06 single point, 3 runs (spin-polarised, cell with vacuum): from 2.1 min (26 atoms, 9 k-points) to 31 min (78 atoms, 8 k-points) on 16 vCPUs (AMD EPYC), summing to 63 min.", "Together these used 182 vCPU-hours.", "These runs were for 7 cuts of its faces together."]}}